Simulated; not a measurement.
{"formula": "Rb2TeBr6", "space_group": "Fm-3m", "property": "an insulator's gap by self-consistent GW, with excitons in the screening", "method": {"name": "QSGW with the vertex, starting from the crystal as relaxed in r²SCAN+rVV10", "program": "VASP 6.6.1; our DFT code", "as_run": ["QSGW with the vertex, by VASP on top of our DFT code's G₀W₀, on the structure that r²SCAN+rVV10 relaxed in our DFT code, without spin–orbit coupling or phonons. Starting from HSE06, the levels and orbitals are iterated in both G and the screening, first plainly and then with the attraction between electrons and holes in the screening."], "by_quantity": ["band gap, least direct gap: QSGW with the vertex"], "in_general": "Quasiparticle self-consistent GW, with a vertex that adds the attraction between electrons and holes to its screening, and so removes most of plain QSGW's excess. A like method missed measured gaps by 0.3 eV on average over 101 crystals (Großmann and colleagues, 2025). Spin–orbit coupling and phonons, which both narrow gaps, are left out. Our DFT code calculates the first step and VASP the further cycles. Our own scripts extrapolate the first step in plane waves and k-points, add the cycles' change, corrected for their coarse mesh, and interpolate onto denser bands.", "caveats": ["The vertex's step is from 4 k-points, with 33 filled bands and 75 empty ones. The numerical error is about ±0.26 eV, its largest part from the vertex's bands and cycles."]}, "notes": ["QSGW with the vertex, by VASP on top of our DFT code's G₀W₀, on the structure that r²SCAN+rVV10 relaxed in our DFT code, without spin–orbit coupling or phonons. Starting from HSE06, the levels and orbitals are iterated in both G and the screening, first plainly and then with the attraction between electrons and holes in the screening.", "The attraction between electrons and holes makes the electrons screen more strongly, and that is what narrows the gap."], "values": {"band_gap_by_QSGW_with_the_vertex_in_eV": 3.36, "least_direct_gap_by_QSGW_with_the_vertex_in_eV": 3.72}, "structure": {"cell": {"a": 10.701}, "sites": [["Rb", "8c", 0.25, 0.25, 0.25], ["Te", "4a", 0, 0, 0], ["Br", "24e", 0.2528, 0, 0]], "relaxed_in": "r²SCAN+rVV10", "starting_structure": "a calculated one from the Materials Project"}, "notes_on_the_results": {"notes": ["Band gap by QSGW with the vertex: 3.36 eV, indirect, from W to L. The least direct gap is 3.72 eV, at L.", "Between the two edge states HSE06 gives a gap of 2.42 eV, one step of GW from it gives 3.42, QSGW gives 3.79 and QSGW with the vertex gives 3.36.", "Spin–orbit coupling narrows r²SCAN's gap by 0.08 eV, which isn't included."], "on_the_method": {"uncertainty_of_the_calculation": {"band gap": "0.26 eV"}}}, "run_times": {"this_calculation": ["Our DFT code, G₀W₀@HSE06 quasiparticle energies with their ground state, 2 runs (9 atoms, 734 bands, 100 eV screening cutoff): 45 s (2×2×2 k-mesh) and 56 s (16 k-points) on 4 vCPUs (Intel Xeon).", "Our DFT code, G₀W₀@r²SCAN quasiparticle energies with their ground state, 3 runs (9 atoms, 1 k-point): from 11 s (734 bands, 100 eV screening cutoff) to 27 s (1,542 bands, 165 eV screening cutoff) on 4 vCPUs (Intel Xeon), summing to 55 s.", "Our DFT code, G₀W₀@r²SCAN quasiparticle energies with their ground state (9 atoms, 1 k-point, 2,984 bands, 260 eV screening cutoff): 2.3 min on 16 vCPUs (Intel Xeon).", "Our DFT code, r²SCAN+rVV10 single point with band energies (9 atoms, 3×3×3 k-mesh, bands at 1 k-point): 5 s on 4 vCPUs (Intel Xeon).", "Our DFT code, r²SCAN single point, 2 runs (9 atoms): 5 s (5×5×5 k-mesh) and 7 s (3×3×3 k-mesh) on 4 vCPUs (Intel Xeon).", "Our DFT code, r²SCAN single point with band energies, 2 runs (9 atoms, 3×3×3 k-mesh): 6 s (bands at 22 k-points) and 10 s (bands at 13 k-points) on 4 vCPUs (Intel Xeon).", "Our DFT code, r²SCAN+SOC single point with band energies (9 atoms, 3×3×3 k-mesh, with a search for the band edges over many further k-points): 5 s on 16 vCPUs (AMD EPYC)."]}}